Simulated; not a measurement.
{"formula": "ZnGa2SiAs4", "space_group": "I-42m", "property": "point defect", "of": {"defect": "Ga on Zn's site"}, "method": {"name": "DD-RSH-CAM supercell at one k-point, with the atoms held where r²SCAN left them after a search in PBEsol, and corrected for its size", "program": "VASP 6.6.1, with our DFT code for the band gap and the permittivities, and pydefect 0.10.1 for the correction", "known_error": "This sort of defect wasn't checked systematically, but donors' levels deeper than 0.1 eV were 0.4 eV from measured ones on average, and anion vacancies' 0.2 eV."}, "notes": ["Charges from +1 to −1 were calculated, in a supercell of 48 atoms whose images lie 10.5 Å apart. There, at one mean-value k-point, away from Γ, VASP relaxed nine defect structures with PBEsol, and then, with r²SCAN, the best at each charge that the defect held. A relaxation stops, often at its first step in the second functional, once it is predicted to gain under 4 meV more in the first or 8 meV in the second, and that gain is counted. One that runs out of steps may have up to 50 meV left. The size correction (after Kumagai and Oba) uses a static permittivity of 13.1.", "Only the nearest neighbours are listed, so longer bonds may be left out.", "A shallow level's depth isn't the hybrid's own, since the model takes its mass and permittivity from the study in r²SCAN.", "The remaining notes are on the crystal's structure and ground state.", "The gap in r²SCAN is typically 20 to 30% too narrow, by our tests."], "structure": {"cell": {"a": 5.637, "c": 11.126}, "sites": [["Zn", "2a", 0, 0, 0], ["Ga", "4d", 0, 0.5, 0.25], ["Si", "2b", 0, 0, 0.5], ["As", "8i", 0.2435, 0.2435, 0.3781]], "relaxed_in": "r²SCAN", "starting_structure": "a calculated one from the Alexandria database"}, "values": {"host_band_gap_eV": 1.79, "stable_charges": [1, 0], "transition_levels": [{"charges": "+1/0", "above_valence_band_eV": 1.79, "below_conduction_band_eV": 0.0, "kind": "shallow donor"}]}, "ground_state": {"method": "r²SCAN", "program": "our DFT code", "energy_above_hull_meV_per_atom": 1, "magnetic_order": "none"}, "notes_on_the_results": {"notes": ["VASP then ran DD-RSH-CAM on three of the defect's structures and on the perfect cell, with the atoms held. Those are the states that were stable in r²SCAN or might become so, and the hybrid hasn't tested any other charge. The valence-band top is the perfect cell's highest level, moved by r²SCAN's step from its k-point to the true top, and the gap of 1.8 eV is DD-RSH-CAM's by our DFT code. DD-RSH-CAM's share of exact exchange falls from 100% at short range to 9% at long range, which is the inverse of the crystal's electronic permittivity, and is half way between at 0.4 Å.", "As the Fermi level rises through the gap, the defect's charge goes from +1 to 0. (+1/0) is shallow: no deeper state of its electron was found, and a hydrogen-like model with a calculated band mass of 0.1 free-electron masses binds it by under 0.01 eV. No negative state was found to be stable in the gap (though the crossing (+1/−1) lies only 0.28 eV inside the conduction band).", "Counting from the valence-band top, the study from r²SCAN's energies, in HSE06's gap of 1.7 eV, has (+1/0) shallow, under 0.01 eV from the conduction-band bottom by a hydrogen-like model.", "At a charge of +1, it has 4 As at 2.47 Å, where Zn had 4 As at 2.45 Å."]}, "run_times": {"this_property": ["Our DFT code, r²SCAN DFPT permittivity and Born charges with their ground state (8 atoms, 147 k-points, 8×8×8 k-mesh for the density and further k-points of its own for the field's response): 34 s on 16 vCPUs (AMD EPYC).", "Our DFT code, RPA@r²SCAN dielectric matrix at one q-point with its ground state (8 atoms, 4 k-points, 737 empty bands, 150 eV screening cutoff): 16 s on 16 vCPUs (AMD EPYC).", "Our DFT code, DD-RSH-CAM single point (8 atoms, 5×5×5 k-mesh): 48 s on 16 vCPUs (AMD EPYC).", "Our DFT code, DD-RSH-CAM's screened stand-in single point with band energies (8 atoms, 5×5×5 k-mesh, bands at 3 k-points): 87 s on 16 vCPUs (AMD EPYC).", "Our DFT code, r²SCAN single point (8 atoms, 75 k-points): 11 s on 4 vCPUs (AMD EPYC).", "Our DFT code, HSE06 single point with band energies (8 atoms, 5×5×5 k-mesh, bands at 3 k-points): 82 s on 16 vCPUs (AMD EPYC).", "Our DFT code, r²SCAN single point with band energies (8 atoms, 5×5×5 k-mesh, bands at 4 k-points): 11 s on 4 vCPUs (AMD EPYC).", "Our DFT code, r²SCAN DFPT Γ-point phonons, permittivity and Born charges with their ground state (8 atoms, 147 k-points, 8×8×8 k-mesh for the density and further k-points of its own for the field's response): 42 s on 16 vCPUs (AMD EPYC).", "pydefect, finite-size charge corrections, 10 runs: 2 to 10 s each on 4 vCPUs, summing to 43 s.", "Its runs, timed or not, include those on the perfect crystal, and the semilocal search for the defect's structures."]}}